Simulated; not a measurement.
{"series": "Guests making the same hops into vacancies of amorphous Ni₅₀Ta₅₀, in which only the guest changes", "guest": "Na", "host": "amorphous Ni₅₀Ta₅₀", "what": "One Na atom on a site of Ni or Ta, hopping into a vacancy of that site's element beside it. A real glass needn't diffuse by vacancies, which can close up, above all when it's warm.", "method": "Plane-wave PAW DFT in our DFT code, in neutral cells at the host's own lattice, with a Gaussian smearing of 0.1 eV and no vibrational terms. r²SCAN relaxed the atoms to about 0.025 eV/Å, and ran climbing-image elastic bands to 0.06, at the one k-point (¼, ¼, ¼) and without the program's default test that a top has only one unstable direction. Its energies are single points with a search for lower electronic states, on a shifted 2×2×2 mesh, with a smooth cutoff centred on 510 eV, and are extrapolated to no smearing. PBEsol and RPBE have the same structures, scaled to the host's volume in that functional, with no relaxation or search of their own, so a very low barrier can come out negative. They start from r²SCAN's state, or for a foreign guest from V to Ni afresh, with a moment on it.", "search": "The learned potential PET-MAD-S 1.6 tried 96 random vacancies, each with up to three of its nearest like atoms. 76 stayed open at both ends of a hop with a barrier, and each took its easiest such hop. r²SCAN ran 12 of them for the host's own atom, and these are among those that it confirmed. So they aren't a fair sample of all its sites, and probably favour that atom over a guest. A guest starts from that atom's band. The potential also relaxed three bowed paths for it, and r²SCAN ran the lowest that went another way, if that was about as low. Other neighbours' hops, and the vacancy's way back round the guest, weren't tried.", "definitions": "The substitution energy is that of exchanging a host atom for the guest, with both elements as reservoirs. It and the binding count from any lower state to which the host relaxed once its atom was put back (host_settled_by_eV). A vacancy's formation energy is against its own element too. The binding is positive where the guest makes the vacancy cheaper to form. The barrier is the path's top over its start. The activation over the host's own atom is the guest's barrier, less that atom's on the same hop and less the binding. An element's reference is its crystal, relaxed in each functional: body-centred cubic Na; face-centred cubic Ni (μB an atom: 0.7 in r²SCAN, 0.6 in PBEsol, 0.7 in RPBE); body-centred cubic Ta. A rate is (kT/h) exp(−barrier/kT), with that prefactor assumed, for a guest that is already at the start. It ignores the hop back, and so is no rate of diffusion. Neighbours lie within 0.45 Å of the sum of the two covalent radii. Charges and volumes are Bader's, and are null where the program warned of unstable basins at or beside the guest, and for Be, whose charges proved erratic. Moments are Hirshfeld's, and in a host that is otherwise no magnet a small one on the cell alone may be an artefact. atoms_near lists those within 3.6 Å of the guest, by their x, y and z from it in Å. band is at the one k-point, and gives each image's distance of the guest from its start in Å, and its energy in eV. Of the other bands, an unfinished one was usually stopped as too high, so its top is no saddle, and one to no well ends under 0.05 eV below its top. band's_warnings are the program's own codes. estimated_change_at_a_relaxed_volume_eV comes from the pressures and the bulk modulus, and isn't included in any value.", "lab_check": "This missed its check. In 14 cases in glasses of metals alone, changes between guests in the main method's mean activation over the host's own atom were set against those in measured activation energies of diffusion (Hahn et al., 1987; Dörner and Mehrer, 1991; Sharma et al., 1994; Faupel et al., 2003). They were off by a mean of 0.28 eV, or 99% of their measured size, and 3 of the 6 over 0.3 eV had the right sign. No barrier, binding, substitution energy or vacancy's energy was checked by itself.", "known_errors": "Sites differ, and one guest's barriers in one host scatter by a median 60% of their mean. A missed path leaves a barrier too high. Twice as many bowed paths from another seed moved 48 barriers by a mean of 0.000 eV (0.0% of their mean size). Going from the one k-point to the mesh moved 1309 barriers of voids and vacancies by a mean of 0.05 eV (5% of their mean size), and a 3×3×3 mesh then moved 16 voids' barriers by a mean of 0.02 eV (1% of their mean size). VASP's r²SCAN, on the same structures, differed from 23 barriers by a mean of 0.005 eV (0.5% of their mean size). The test of a top's order left 13 voids' barriers unchanged, 12 of them in metallic glasses. Three more, in trial cells of nitrides, gave no comparison, as the repeat found a lower start. No larger cell was tried.", "the_host": {"cells": "3 periodic cells with no surface, chosen from four or five for a low energy and no strong Bragg peak, though so small a cell can be partly ordered or demixed. Learned potentials quenched them from the melt (NEP89, under 1 GPa, at about 2 and 8 K/ps). The learned PET-MAD-S 1.6 annealed each briefly and kept whichever of 450 or more local disturbances, swaps of unlike atoms among them, lowered it, and r²SCAN relaxed it to about zero stress. Such a glass can still settle further, and a deposited film can be more porous, less pure or crystalline.", "atoms_in_a_cell": {"Ni": 50, "Ta": 50}, "in_r²SCAN_without_spin": {"density_g_cm3": 13.91, "one_cell's_rough_bulk_modulus_GPa": 230, "states_at_the_Fermi_level_per_eV_and_atom": 0.83, "mean_Bader_charges_e": {"Ni": -0.81, "Ta": 0.81}}}, "over_the_hops": {"on_Ni_sites": {"substitution_energy_eV": {"count": 2, "mean": {"r²SCAN": 3.76, "PBEsol": 3.83, "RPBE": 3.71}, "r²SCAN's_range": [3.3, 4.22], "r²SCAN's_standard_error": 0.46, "methods'_agreement_beyond_0.05_eV": {"on_each_member's_sign": {"agree": 2, "disagree": 0}, "on_each_pair's_order": {"agree": 1, "disagree": 0}}}, "binding_to_the_vacancy_eV": {"count": 1, "mean": {"r²SCAN": 0.0, "PBEsol": 0.03, "RPBE": 0.02}, "methods'_agreement_beyond_0.05_eV": {"on_each_member's_sign": {"agree": 0, "disagree": 0, "too_close_to_tell": 1}}}, "barrier_eV": null, "activation_over_the_host's_own_atom_eV": null}, "on_Ta_sites": {"substitution_energy_eV": {"count": 2, "mean": {"r²SCAN": 2.62, "PBEsol": 2.69, "RPBE": 2.63}, "r²SCAN's_range": [2.55, 2.7], "r²SCAN's_standard_error": 0.08, "methods'_agreement_beyond_0.05_eV": {"on_each_member's_sign": {"agree": 2, "disagree": 0}, "on_each_pair's_order": {"agree": 1, "disagree": 0}}}, "binding_to_the_vacancy_eV": null, "barrier_eV": null, "activation_over_the_host's_own_atom_eV": null}}, "hops": [{"hop": 1, "cell": 1, "between_sites_of": "Ni", "no_barrier": "From both sites the guest relaxed to within 1 Å of one place, so it makes no hop between them.", "no_binding": "The guest's places with and without the vacancy are 1.6 Å apart, so the difference between two sites might count as binding.", "doubts": ["At the start, the guest lies over 1 Å from its place in the hop of the host's own atom."], "substitution_energy_eV": {"r²SCAN": 4.22, "PBEsol": 4.25, "RPBE": 4.16}, "barrier_of_the_host's_own_atom_eV": {"r²SCAN": 0.93, "PBEsol": 0.86, "RPBE": 0.83}, "vacancy's_formation_energy_with_no_guest_eV": {"r²SCAN": 1.58, "PBEsol": 1.68, "RPBE": 1.55}, "in_r²SCAN": {"with_no_vacancy": {"distance_from_the_site_Å": 0.2, "neighbours": {"Ni": {"count": 3, "shortest_Å": 2.4, "mean_Å": 2.65}, "Ta": {"count": 9, "shortest_Å": 2.59, "mean_Å": 2.9}}, "charge_e": 0.68, "volume_Å³": 6.4, "moment_μB": 0.0}, "at_the_start": {"neighbours": {"Ni": {"count": 2, "shortest_Å": 3.03, "mean_Å": 3.14}, "Ta": {"count": 10, "shortest_Å": 2.72, "mean_Å": 3.07}}, "charge_e": 0.71, "volume_Å³": 7.5, "moment_μB": 0.0, "atoms_near": "Ta 1.15 1.17 -2.18; Ta 0.76 -2.12 1.68; Ta -1.34 2.33 0.96; Ta -1.49 -0.10 2.45; Ta 2.25 -1.54 -1.15; Ta -2.78 -0.22 -1.16; Ni -1.21 2.17 -1.75; Ni 0.51 -3.16 -0.55; Ta -2.03 -2.53 0.35; Ta 3.12 1.00 0.07; Ta -0.94 -2.13 -2.35; Ni 0.24 1.71 3.09"}}}, {"hop": 2, "cell": 1, "between_sites_of": "Ni", "no_barrier": "From both sites the guest relaxed to within 1 Å of one place, so it makes no hop between them.", "substitution_energy_eV": {"r²SCAN": 3.3, "PBEsol": 3.42, "RPBE": 3.27}, "binding_to_the_vacancy_eV": {"r²SCAN": 0.0, "PBEsol": 0.03, "RPBE": 0.02}, "barrier_of_the_host's_own_atom_eV": {"r²SCAN": 2.12, "PBEsol": 2.13, "RPBE": 1.87}, "vacancy's_formation_energy_with_no_guest_eV": {"r²SCAN": 0.81, "PBEsol": 0.81, "RPBE": 0.8}, "in_r²SCAN": {"with_no_vacancy": {"distance_from_the_site_Å": 0.6, "neighbours": {"Ni": {"count": 6, "shortest_Å": 2.46, "mean_Å": 2.61}, "Ta": {"count": 8, "shortest_Å": 2.72, "mean_Å": 3.14}}, "charge_e": 0.71, "volume_Å³": 6.6, "moment_μB": 0.0}, "at_the_start": {"neighbours": {"Ni": {"count": 5, "shortest_Å": 2.45, "mean_Å": 2.59}, "Ta": {"count": 7, "shortest_Å": 2.77, "mean_Å": 3.03}}, "charge_e": 0.71, "volume_Å³": 6.7, "moment_μB": 0.0, "atoms_near": "Ni -1.54 1.80 -0.62; Ni 1.34 -1.68 -1.25; Ni -2.29 0.12 1.04; Ni 2.67 0.36 -0.37; Ni -1.42 0.14 -2.37; Ta -0.50 1.49 2.28; Ta 1.24 1.02 -2.28; Ta 1.81 -1.74 1.41; Ta -1.02 -2.62 -0.82; Ta -0.99 -2.02 2.21; Ta 0.96 3.15 0.05; Ta 2.31 1.48 1.93"}}}, {"hop": 3, "cell": 2, "between_sites_of": "Ta", "no_barrier": "From both sites the guest relaxed to within 1 Å of one place, so it makes no hop between them.", "no_binding": "The guest's places with and without the vacancy are 1.7 Å apart, so the difference between two sites might count as binding.", "doubts": ["At the start, the guest lies over 1 Å from its place in the hop of the host's own atom."], "substitution_energy_eV": {"r²SCAN": 2.7, "PBEsol": 2.77, "RPBE": 2.71}, "barrier_of_the_host's_own_atom_eV": {"r²SCAN": 0.25, "PBEsol": 0.17, "RPBE": 0.26}, "vacancy's_formation_energy_with_no_guest_eV": {"r²SCAN": 1.51, "PBEsol": 1.63, "RPBE": 1.46}, "in_r²SCAN": {"with_no_vacancy": {"distance_from_the_site_Å": 0.1, "neighbours": {"Ni": {"count": 4, "shortest_Å": 2.5, "mean_Å": 2.71}, "Ta": {"count": 10, "shortest_Å": 2.62, "mean_Å": 3.05}}, "charge_e": 0.7, "volume_Å³": 6.6, "moment_μB": 0.0}, "at_the_start": {"neighbours": {"Ni": {"count": 7, "shortest_Å": 2.64, "mean_Å": 2.93}, "Ta": {"count": 7, "shortest_Å": 2.8, "mean_Å": 3.18}}, "charge_e": 0.74, "volume_Å³": 7.6, "moment_μB": 0.0, "atoms_near": "Ni -2.37 1.13 0.30; Ni 1.93 1.56 1.06; Ta -0.43 2.43 1.31; Ta 0.81 -2.58 -0.75; Ni -1.84 0.44 -2.26; Ta -2.10 -1.74 -1.18; Ni 1.91 -0.49 -2.23; Ta 2.67 -0.89 1.08; Ni -1.15 2.54 -1.16; Ni -1.39 -2.37 1.27; Ni -0.17 -1.20 -2.96; Ni 3.20 0.75 -0.89; Ta 0.34 1.54 -3.04; Ta 1.58 2.88 -1.03"}}}, {"hop": 4, "cell": 3, "between_sites_of": "Ta", "no_barrier": "From both sites the guest relaxed to within 1 Å of one place, so it makes no hop between them.", "no_binding": "The guest's places with and without the vacancy are 2.4 Å apart, so the difference between two sites would count as binding.", "doubts": ["At the start, the guest lies over 1 Å from its place in the hop of the host's own atom."], "substitution_energy_eV": {"r²SCAN": 2.55, "PBEsol": 2.62, "RPBE": 2.54}, "barrier_of_the_host's_own_atom_eV": {"r²SCAN": 0.15, "PBEsol": 0.1, "RPBE": 0.17}, "vacancy's_formation_energy_with_no_guest_eV": {"r²SCAN": 2.99, "PBEsol": 3.06, "RPBE": 2.75}, "in_r²SCAN": {"with_no_vacancy": {"distance_from_the_site_Å": 0.0, "neighbours": {"Ni": {"count": 6, "shortest_Å": 2.5, "mean_Å": 2.76}, "Ta": {"count": 8, "shortest_Å": 2.79, "mean_Å": 3.01}}, "charge_e": 0.72, "volume_Å³": 6.6, "moment_μB": 0.0}, "at_the_start": {"neighbours": {"Ni": {"count": 9, "shortest_Å": 2.68, "mean_Å": 2.87}, "Ta": {"count": 6, "shortest_Å": 3.04, "mean_Å": 3.24}}, "charge_e": 0.76, "volume_Å³": 7.6, "moment_μB": 0.0, "atoms_near": "Ni -1.86 0.69 -1.79; Ni 1.18 2.18 1.23; Ni -0.83 1.29 2.30; Ni -1.44 2.37 0.09; Ni 0.48 -2.70 -0.51; Ni 2.13 -1.55 1.14; Ni 2.03 1.62 -1.25; Ta -0.13 -2.21 2.08; Ta -1.38 -1.69 -2.12; Ni 0.72 -0.09 -3.00; Ta -0.04 2.40 -2.16; Ta 1.48 0.13 2.87; Ni -1.89 -2.65 0.19; Ta 3.35 0.47 0.48; Ta 2.55 -1.87 -1.48"}}}], "run_times": ["r²SCAN relaxations and elastic bands in our DFT code, for a hop into a vacancy, 7 runs (99 atoms): 17 to 48 s each on one H100.", "searches for lower electronic states, and single points in r²SCAN, PBEsol and RPBE, in our DFT code, 6 runs (99 to 100 atoms): 58 to 183 s each on one H200.", "a search for paths on the learned potential PET-MAD-S 1.6, 4 runs (99 atoms): 48 to 56 s each on 4 vCPUs (AMD EPYC, Intel Xeon).", "searches for lower electronic states, and single points in r²SCAN, PBEsol and RPBE, in our DFT code, 9 runs (99 to 100 atoms): 56 to 78 s each on one H100.", "r²SCAN relaxations in our DFT code, of a guest on the host's site, 4 runs (100 atoms): 249 to 499 s each on 8 vCPUs (AMD EPYC 9755).", "r²SCAN relaxations and elastic bands in our DFT code, for a hop into a vacancy (99 atoms): 27 s on one H200.", "r²SCAN relaxation of an element's crystal in our DFT code, 3 runs (1 atoms): 7 to 11 s each on 8 vCPUs (AMD EPYC).", "PBEsol relaxation of an element's crystal in our DFT code, 3 runs (1 atoms): 6 to 8 s each on 8 vCPUs (AMD EPYC).", "RPBE relaxation of an element's crystal in our DFT code, 3 runs (1 atoms): 7 to 9 s each on 8 vCPUs (AMD EPYC)."]}